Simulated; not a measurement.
{"formula": "NbCoRuSn", "space_group": "F-43m", "property": "band gap", "method": {"name": "HSE06, without phonons or spin–orbit coupling", "program": "dft", "known_error": "In our tests on 44 magnetic insulators of 3d metals, HSE06 missed the measured gap, mostly an edge of absorption, by 0.7 eV on average, and was usually too wide."}, "notes": ["The least direct gap is taken within one spin.", "HSE06 can open a false gap in a magnetic chalcogenide, pnictide or intermetallic compound of V, Cr, Fe, Co or Ni that is really a metal, or make a real gap far too wide: in one of our tests three times the measured one.", "Spin–orbit coupling, which is left out, may change this gap.", "The remaining notes are on the crystal's structure and ground state.", "r²SCAN puts the magnetic metals Cr, Fe and Co too low in energy beside many of their compounds, so one that has been made can seem unstable, most of all where that element is among its competing phases.", "r²SCAN can choose the wrong magnetic order, or give one to a crystal that really has none."], "caution": "The crystal's structure or ground state is in some doubt; see the notes after the results.", "structure": {"cell": {"a": 6.287}, "sites": [["Nb", "4a", 0, 0, 0], ["Co", "4c", 0.25, 0.25, 0.25], ["Ru", "4d", 0.75, 0.75, 0.75], ["Sn", "4b", 0.5, 0.5, 0.5]], "relaxed_in": "r²SCAN", "starting_structure": "a calculated one from the Open Quantum Materials Database"}, "values": {"band_gap_eV": 0.62, "gap_type": "indirect", "valence_top_at": "L", "conduction_bottom_at": "X", "least_direct_gap_eV": 1.59, "least_direct_gap_at": "W", "band_gap_with_spin_orbit_eV": null}, "ground_state": {"method": "r²SCAN", "program": "dft", "energy_above_hull_meV_per_atom": 30, "band_gap_eV": 0.18, "band_gap_with_spin_orbit_eV": 0.18, "magnetic_order": "ferromagnetic"}, "notes_on_the_results": {"notes": ["Both edges belong to the majority spin.", "HSE06 with spin–orbit coupling isn't set up here for magnets. The change that the coupling makes in r²SCAN would leave a gap of 0.62 eV, but what it does to this partly filled shell there needn't hold in HSE06.", "The remaining notes are on the crystal's structure and ground state.", "Calculated moments can open a gap as narrow as this crystal's in one that is really a metal, as r²SCAN's do in TaSe₂, though a real gap may also be wider."]}, "run_times": {"this_property": ["HSE06 single point with band energies (4 atoms, 5×5×5 k-mesh, bands at 5 k-points, spin-polarised): 14 s on 16 vCPUs (AMD EPYC).", "HSE06 single point (4 atoms, 5×5×5 k-mesh, spin-polarised): 11 s on 16 vCPUs (AMD EPYC).", "Together these used 6.7 vCPU-minutes."]}}